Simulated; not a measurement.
{"formula": "LaScGe", "space_group": "P4/nmm", "property": "electric field gradients and quadrupole couplings", "method": {"name": "r²SCAN", "program": "dft", "known_error": "In our tests on 74 crystals, none a known magnet or with a U, 83 quadrupole couplings lay typically 10% from the measured ones, but small ones can be far off, and in four salts with nearly degenerate d orbitals Fe's Mössbauer splittings were mostly 1.6 to 3 times too large."}, "notes": ["The gradients are for atoms at rest. Vzz is the tensor's principal value of largest size. A coupling is the size of eQVzz/h, for the isotope's tabulated quadrupole moment Q (Stone, IAEA, INDC(NDS)-0833, 2021).", "The gradients are those of the magnetic state, whose order, uneven filling of the orbitals or slight distortion can give a site a gradient or an asymmetry that the structure's symmetry forbids. Where it makes a site's atoms differ, the largest is given. An NQR line leaves out the hyperfine field of that order, which would split it.", "The remaining notes are on the crystal's structure and ground state.", "r²SCAN can give a metal moments that are too large, or that the real one lacks, and can choose the wrong order."], "caution": "Some of these results are doubtful; see the notes after them.", "structure": {"origin_choice": 2, "cell": {"a": 4.399, "c": 8.054}, "sites": [["La", "2c", 0.25, 0.25, 0.3582], ["Sc", "2a", 0.75, 0.25, 0], ["Ge", "2c", 0.25, 0.25, 0.7698]], "relaxed_in": "r²SCAN", "starting_structure": "a calculated one from the Alexandria database"}, "values": {"sites": {"La": {"Vzz_1e21_V_per_m2": 2.24, "asymmetry": 0.0, "isotope": "139La", "quadrupole_coupling_size_MHz": 11.2, "highest_NQR_line_MHz": 2.39}, "Sc": {"Vzz_1e21_V_per_m2": -0.38, "asymmetry": 0.0, "Vzz_axis": "along c", "isotope": "45Sc", "quadrupole_coupling_size_MHz": 2.0, "highest_NQR_line_MHz": 0.429}, "Ge": {"Vzz_1e21_V_per_m2": 0.97, "asymmetry": 0.0, "isotope": "73Ge", "quadrupole_coupling_size_MHz": 4.61, "highest_NQR_line_MHz": 0.768}}}, "ground_state": {"method": "r²SCAN", "program": "dft", "energy_above_hull_meV_per_atom": 9, "magnetic_order": "ferromagnetic"}, "notes_on_the_results": {"notes": ["At La and Ge, a coarser mesh of k-points may change the gradient by up to a quarter, or by 0.04 × 10²¹ V/m² where it is small.", "The remaining notes are on the crystal's structure and ground state.", "The crystal lies 9 meV per atom above another structure of this formula, one from the Materials Project in space group I4/mmm."]}, "run_times": {"this_property": ["r²SCAN single point with electric field gradients, 2 runs (6 atoms, spin-polarised): 28 s (1,210 k-points) and 41 s (2,366 k-points) on 16 vCPUs (AMD EPYC)."]}}